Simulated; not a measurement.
{"formula": "CaNiRhAs2", "space_group": "I-4m2", "property": "orbital make-up of the electronic states", "method": {"name": "r²SCAN, with Löwdin's projections of the states", "program": "our DFT code", "known_error": "In our tests on 61 crystals, our DFT code and VASP agreed within 0.05 eV on a centre and 1 point on a share nine times in ten, but another choice of orbitals often changes a share by 10 to 60% of itself, and typically moves a centre by 0.1 eV, or by 0.3 for an early metal's d and 0.7 for a metal's p."}, "notes": ["Our DFT code projects the states on free atoms' orbitals, made orthogonal by Löwdin's method, and our own script averages over energy, so counts and shares are approximate.", "A shell's centre is the mean energy of the middle 80% of its filled states, over all its element's atoms, and its marks are the means around their 10% and 90% points. Its count includes its share of the bonds, so a formally empty shell has one too.", "Energies are from the Fermi level, and states are counted down to −12 eV, or −17 for As 4s and As 4p. A shell may have gaps between its marks, so its centre is a mean and needn't be a level. Weight in a distant band can pull a mark far out, and the centre too.", "Densities of states are of both spins, and are converged to about 5%, except beside narrow peaks and in dips. Those at the Fermi level are averaged over about 0.1 eV, so beside a steep edge they take in its tail.", "The rest of the states lies in shells that aren't named, such as most elements' outer s, or in no orbital, as between the atoms. Most metals' empty p shells aren't projected on, so their neighbours' counts and shares take in part of that weight.", "The empty d shell of Ca is projected on for the shares, and not for the counts.", "The d shell of Ca is wide enough to take in part of the neighbours' states, so its weight at the Fermi level can be too high."], "caution": "The crystal's structure or ground state is in some doubt; see the notes after the results.", "structure": {"cell": {"a": 4.136, "c": 10.157}, "sites": [["Ca", "2a", 0, 0, 0], ["Ni", "2c", 0, 0.5, 0.25], ["Rh", "2d", 0, 0.5, 0.75], ["As", "4e", 0, 0, 0.3709]], "relaxed_in": "r²SCAN", "starting_structure": "a calculated one from the Alexandria database"}, "values": {"filled_shells": {"Ni 3d": {"electrons_per_atom": 8.9, "centre_eV": -2.02, "lower_mark_eV": -3.7, "upper_mark_eV": -0.7}, "Rh 4d": {"electrons_per_atom": 8.5, "centre_eV": -3.06, "lower_mark_eV": -5.4, "upper_mark_eV": -0.9}, "As 4s": {"electrons_per_atom": 1.7, "centre_eV": -12.17, "lower_mark_eV": -13.4, "upper_mark_eV": -6.8}, "As 4p": {"electrons_per_atom": 3.8, "centre_eV": -4.53, "lower_mark_eV": -6.4, "upper_mark_eV": -1.3}}, "states_at_the_fermi_level_per_eV_per_atom": 0.75, "mean_states_per_eV_per_atom_in_ranges_from_the_fermi_level": {"−1.5 to 0 eV": 0.67, "−0.3 to 0 eV": 0.81, "0 to 0.3 eV": 0.62, "0 to 1.5 eV": 0.41}, "shares_at_the_fermi_level_percent": {"Rh 4d": 30, "Ni 3d": 28, "As 4p": 23, "Ca 3d": 11, "As 4s": 3, "the rest": 6}, "states_at_the_fermi_level_per_eV_per_atom_of_its_element": {"Ca 3d": 0.4, "Ni 3d": 1.05, "Rh 4d": 1.13, "As 4s": 0.047, "As 4p": 0.43}}, "ground_state": {"method": "r²SCAN", "program": "our DFT code", "energy_above_hull_meV_per_atom": 76, "magnetic_order": "none"}, "notes_on_the_results": {"notes": ["Within 1.5 eV of the Fermi level the density of states, per eV and atom and averaged over about 0.1 eV, is highest (1.06) at the lower end of that range. Within 1.5 eV of the Fermi level it is lowest (0.33) at +1.30 eV.", "The remaining notes are on the crystal's structure and ground state.", "The crystal lies 76 meV per atom above another structure of this formula, one built by analogy with a form of LaNiRhAs₂, in space group P4/nmm."]}, "run_times": {"this_property": ["Our DFT code, r²SCAN single point with density of states, 2 runs (5 atoms, 9×9×9 k-mesh, 17×17×17 k-mesh for the density of states): 42 s each on 4 vCPUs (AMD EPYC).", "Of these, the runs added for the analysis of the shells (methods run: r²SCAN) used 2.8 vCPU-minutes.", "Of these, the runs added for the analysis of the Fermi level (methods run: r²SCAN) used 2.8 vCPU-minutes.", "A calculation may also rest on runs that weren't added for it."]}}